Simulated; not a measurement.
{"material": "amorphous SiO₂/largely crystalline HfO₂ with an oxide layer of 75% Sc and 25% Nb", "family": "dipole layers between amorphous silica and largely crystalline hafnia", "design": {"dopant": "Sc", "codopant": "Nb", "share": 25}, "added_cations_1e14_per_cm2": {"Nb": 1.81, "Sc": 5.44}, "method": "Learned potentials made this structure. NEP89 quenched the two films, and PET-MAD relaxed them, and then, with every mass set to 25 u, melted the middle of the stack at 5000 K, held it at 3200 K for 4.5 ps, cooled it to 1400 K in 9 ps and then to 100 K, and relaxed it. r²SCAN at 500 eV (PAW, Γ point, dipole correction) then relaxed it for up to 12 steps, towards 0.12 eV/Å. Atoms tagged 0 stayed where the potentials put them, and those tagged 2 moved as one body. The undoped stacks' and crystalline oxides' values were calculated beforehand in the DFT code, with the same PAW files. A threshold shift is the vacuum step of a blank, which is the same stack with a layer of HfO₂, less this stack's.", "check_against_measurements": "This method missed its check: for six elements, differences between mean shifts were 0.32 V off, where 0.25 was allowed and predicting no change gives 0.44. That supports a large change's direction, and not its size. The other quantities are unchecked. No measured shift was compared for Nb. Measured with Sc alone, in other stacks: −0.05 V for a whole film of its oxide, with fixed charge taken out (Adachi et al., ECS Transactions 11(4), 157, 2007).", "limits": "There is no silicon channel, gate metal or fixed charge, and the layer was put at the interface by hand. The potentials have no explicit long-range electrostatics. PET-MAD's energies favour large dipoles more than r²SCAN's do, so it probably exaggerates differences between layers. The slab's free faces can set its gap. The melt's height is fixed by an assumed volume for each oxide, which the added thickness mostly repeats.", "note": "This is one small glass. Its step scatters from glass to glass by 0.6 to 1.2 V, depending on the layer, so only the mean of many is a prediction. A state's shares are as the DFT code divides it among the atoms, and another division would give other shares.", "zero_of_the_shifts": "The blank only adds HfO₂ to HfO₂, which should shift nothing, yet its vacuum step lies 0.26 ± 0.05 V from that of the stack with no layer, for an unknown cause. So the zero of these shifts is unsure by about that much, and those from the blank were mostly more negative than the measured ones. This layer's mean shift is negative from the blank and positive from the stack with no layer, so the calculation doesn't show which way it moves a threshold.", "threshold_shift_of_all_cells_V": {"mean": -0.209, "standard_error": 0.058, "cells": 128, "mean_from_the_stack_with_no_layer": 0.055}, "r2SCAN": {"vacuum_step_hafnia_less_silica_eV": -1.359, "slab_gap_eV": 3.179, "highest_filled_state_shares": {"Si": 0.01, "O": 0.93, "Hf": 0.03, "Sc": 0.03, "Nb": 0.0}, "lowest_empty_state_shares": {"Si": 0.01, "O": 0.32, "Hf": 0.03, "Sc": 0.01, "Nb": 0.63}, "threshold_shift_V": -0.241, "largest_force_left_eV_per_angstrom": 0.112, "dopants": {"Nb": {"effective_coordination_number": 4.77, "oxygen_bond_angstrom": 1.938, "share_of_its_oxygens_on_Si": 0.18, "share_of_its_oxygens_on_Hf": 0.64}, "Sc": {"effective_coordination_number": 5.07, "oxygen_bond_angstrom": 2.08, "share_of_its_oxygens_on_Si": 0.35, "share_of_its_oxygens_on_Hf": 0.65}}, "Si_O_Si_bridges": 41, "oxygens_on_one_Si": 14, "O_O_bonds": 0}, "structure_from_the_learned_potentials": {"cell_angstrom": [10.5, 10.5, 29.0], "elements": "Si Si Si Si O Si O O O O O O O O Si O Si O O O O Si Si O Si O Si Si O Si O Si O O Si O O Si Si O Si O O O Si O Si O O O O O O O O Si O O O Si O O O O O O Si O O O Si O O O O Hf Hf Hf O O Hf O Hf O Hf O O Hf O O Hf Hf O O Hf Hf O O Hf Hf O O O O Hf O O Hf O Hf O O Hf O O O O O O O Hf O O O O Hf Hf O O O O O Hf Hf O O O O O O O O Hf Hf Sc O O O O O O Nb O O O O Sc O Sc Sc O O O Sc Sc Nb", "tags": "1011010101001010100110011001000000101001000111001101111100101101010111101222222221111221111221211111112211122121212122121112112122111222121222221111111111111111111111", "positions_angstrom": [[3.267, 8.364, 13.187], [0.029, 0.477, 6.31], [0.713, 1.784, 12.585], [1.927, 0.419, 9.97], [0.359, 4.674, 5.671], [7.052, 2.926, 11.07], [9.82, 3.483, 7.693], [7.332, 1.321, 11.271], [0.684, 6.24, 7.88], [6.997, 9.502, 12.014], [0.181, 1.954, 5.658], [3.672, 9.9, 7.962], [0.175, 7.066, 10.412], [10.15, 7.222, 5.682], [4.532, 3.874, 9.629], [7.643, 7.976, 5.76], [10.404, 5.935, 9.252], [6.54, 6.491, 7.558], [8.519, 3.264, 5.39], [5.847, 10.306, 9.687], [0.147, 7.306, 13.075], [5.299, 6.483, 8.57], [2.772, 0.63, 7.361], [1.262, 1.933, 14.119], [7.165, 10.345, 10.635], [7.267, 3.893, 7.612], [9.726, 9.904, 8.831], [1.633, 4.261, 11.007], [4.418, 3.445, 8.061], [9.18, 8.419, 6.186], [9.658, 9.838, 5.511], [4.358, 3.107, 6.491], [4.987, 6.878, 5.479], [2.139, 1.494, 8.589], [5.483, 6.569, 16.509], [1.559, 10.446, 6.518], [2.26, 8.134, 11.922], [0.732, 6.16, 6.25], [6.57, 6.749, 5.97], [5.0, 7.955, 9.271], [3.713, 6.039, 6.142], [9.44, 8.628, 7.805], [3.912, 6.239, 7.746], [5.555, 2.905, 10.405], [4.479, 9.494, 9.314], [1.844, 5.618, 11.861], [8.556, 4.02, 8.567], [9.779, 0.637, 7.755], [9.847, 0.959, 12.858], [0.395, 7.962, 15.728], [2.232, 6.563, 5.749], [0.794, 3.285, 11.98], [5.288, 5.338, 9.699], [9.098, 6.208, 14.825], [8.195, 3.309, 9.961], [9.856, 7.574, 14.46], [7.074, 5.351, 5.319], [8.817, 5.601, 8.89], [7.114, 3.726, 12.45], [9.993, 3.36, 6.082], [0.6, 4.579, 9.807], [1.573, 1.037, 11.403], [3.708, 4.437, 5.794], [0.691, 9.917, 9.554], [3.584, 1.677, 6.402], [2.37, 5.395, 17.953], [7.146, 3.866, 5.988], [3.083, 3.824, 10.389], [3.338, 10.101, 10.344], [8.517, 9.949, 9.866], [1.077, 7.042, 11.799], [5.812, 2.971, 5.757], [2.682, 3.046, 18.786], [0.686, 6.591, 23.628], [7.689, 6.591, 23.621], [4.189, 10.472, 22.15], [5.938, 2.637, 23.251], [7.688, 10.474, 22.152], [5.938, 4.107, 21.858], [9.44, 6.636, 21.665], [9.437, 2.636, 23.257], [8.0, 2.43, 19.024], [10.184, 1.442, 15.702], [6.699, 1.316, 13.842], [9.511, 4.606, 15.877], [5.939, 6.635, 21.665], [9.439, 4.108, 21.867], [4.021, 3.961, 17.565], [6.177, 9.6, 14.593], [3.308, 2.822, 16.202], [0.818, 9.332, 17.385], [7.689, 5.222, 22.148], [7.684, 3.784, 23.678], [0.753, 5.526, 20.026], [0.688, 5.224, 22.153], [0.819, 4.07, 18.524], [5.51, 3.097, 18.654], [7.672, 7.802, 19.272], [2.987, 1.19, 15.036], [2.271, 1.256, 19.6], [9.969, 0.35, 17.686], [9.196, 3.037, 14.659], [2.435, 1.388, 21.668], [2.437, 9.36, 21.867], [9.443, 1.076, 19.508], [0.679, 0.054, 20.107], [4.149, 1.698, 13.571], [0.686, 10.474, 22.154], [5.94, 1.384, 21.668], [5.912, 6.923, 19.491], [2.434, 6.639, 21.67], [8.365, 0.527, 15.597], [4.188, 5.223, 22.149], [4.166, 8.108, 19.623], [4.19, 6.589, 23.624], [7.728, 0.144, 20.102], [9.437, 9.359, 21.862], [4.189, 3.782, 23.676], [7.618, 4.265, 16.292], [5.939, 9.357, 21.861], [6.182, 1.386, 19.509], [2.391, 10.379, 18.152], [9.505, 5.185, 18.038], [0.688, 1.342, 23.628], [5.391, 7.923, 17.387], [9.308, 6.714, 19.508], [2.438, 2.636, 23.254], [0.088, 3.018, 16.902], [7.687, 9.033, 23.678], [0.685, 9.034, 23.679], [0.196, 7.96, 18.819], [1.041, 5.312, 15.699], [2.608, 6.776, 19.517], [2.437, 7.887, 23.255], [4.189, 9.031, 23.678], [0.688, 3.784, 23.681], [0.419, 2.53, 19.669], [7.688, 1.342, 23.627], [6.015, 2.343, 16.014], [4.187, 1.34, 23.623], [2.438, 4.109, 21.865], [9.437, 1.388, 21.671], [5.938, 7.885, 23.251], [9.437, 7.886, 23.251], [5.081, 0.104, 13.032], [8.677, 8.626, 14.087], [4.816, 8.169, 12.77], [2.82, 7.346, 14.403], [5.876, 5.584, 17.809], [4.361, 0.093, 16.181], [6.197, 0.169, 17.892], [2.236, 6.612, 16.018], [4.06, 5.758, 16.179], [3.216, 9.889, 13.71], [1.206, 0.11, 15.789], [7.554, 5.364, 19.985], [7.149, 3.191, 14.386], [2.49, 7.899, 17.467], [8.222, 0.063, 13.487], [6.613, 7.928, 13.709], [4.137, 5.556, 19.968], [4.255, 0.511, 19.87], [6.283, 6.654, 15.152], [4.286, 9.564, 18.024], [7.374, 4.163, 18.277], [6.31, 0.572, 15.966]]}, "structure_after_r2SCAN": {"cell_angstrom": [10.5, 10.5, 29.0], "elements": "Si Si Si Si O Si O O O O O O O O Si O Si O O O O Si Si O Si O Si Si O Si O Si O O Si O O Si Si O Si O O O Si O Si O O O O O O O O Si O O O Si O O O O O O Si O O O Si O O O O Hf Hf Hf O O Hf O Hf O Hf O O Hf O O Hf Hf O O Hf Hf O O Hf Hf O O O O Hf O O Hf O Hf O O Hf O O O O O O O Hf O O O O Hf Hf O O O O O Hf Hf O O O O O O O O Hf Hf Sc O O O O O O Nb O O O O Sc O Sc Sc O O O Sc Sc Nb", "tags": "1011010101001010100110011001000000101001000111001101111100101101010111101222222221111221111221211111112211122121212122121112112122111222121222221111111111111111111111", "positions_angstrom": [[3.216, 8.399, 13.021], [0.029, 0.477, 6.31], [0.721, 1.798, 12.555], [1.936, 0.418, 9.958], [0.359, 4.674, 5.671], [7.037, 2.903, 11.016], [9.82, 3.483, 7.693], [7.351, 1.3, 11.211], [0.684, 6.24, 7.88], [6.924, 9.474, 11.887], [0.181, 1.954, 5.658], [3.672, 9.9, 7.962], [0.126, 7.081, 10.358], [10.15, 7.222, 5.682], [4.528, 3.872, 9.622], [7.643, 7.976, 5.76], [10.395, 5.928, 9.232], [6.54, 6.491, 7.558], [8.519, 3.264, 5.39], [5.873, 10.33, 9.552], [0.135, 7.323, 12.98], [5.299, 6.483, 8.57], [2.772, 0.63, 7.361], [1.29, 2.025, 14.063], [7.145, 10.342, 10.55], [7.267, 3.893, 7.612], [9.726, 9.904, 8.831], [1.622, 4.265, 10.971], [4.418, 3.445, 8.061], [9.18, 8.419, 6.186], [9.658, 9.838, 5.511], [4.358, 3.107, 6.491], [4.987, 6.878, 5.479], [2.139, 1.494, 8.589], [5.396, 6.478, 16.267], [1.559, 10.446, 6.518], [2.206, 8.176, 11.759], [0.732, 6.16, 6.25], [6.57, 6.749, 5.97], [5.004, 7.956, 9.274], [3.713, 6.039, 6.142], [9.44, 8.628, 7.805], [3.912, 6.239, 7.746], [5.544, 2.861, 10.354], [4.492, 9.496, 9.296], [1.829, 5.635, 11.801], [8.556, 4.02, 8.567], [9.779, 0.637, 7.755], [9.908, 0.907, 12.944], [0.263, 7.89, 15.598], [2.232, 6.563, 5.749], [0.753, 3.281, 11.909], [5.299, 5.33, 9.695], [9.006, 6.136, 14.601], [8.205, 3.293, 9.947], [9.756, 7.518, 14.31], [7.074, 5.351, 5.319], [8.817, 5.601, 8.89], [7.065, 3.718, 12.375], [9.993, 3.36, 6.082], [0.598, 4.577, 9.77], [1.57, 1.032, 11.385], [3.708, 4.437, 5.794], [0.702, 9.914, 9.538], [3.584, 1.677, 6.402], [2.191, 5.366, 17.688], [7.146, 3.866, 5.988], [3.081, 3.82, 10.377], [3.386, 10.149, 10.342], [8.536, 9.932, 9.874], [1.054, 7.054, 11.712], [5.812, 2.971, 5.757], [2.588, 3.03, 18.67], [0.587, 6.47, 23.358], [7.59, 6.47, 23.35], [4.09, 10.351, 21.88], [5.839, 2.516, 22.98], [7.589, 10.353, 21.882], [5.839, 3.986, 21.588], [9.341, 6.515, 21.395], [9.338, 2.515, 22.987], [7.92, 2.289, 18.703], [10.14, 1.358, 15.455], [6.64, 1.241, 13.711], [9.467, 4.54, 15.646], [5.84, 6.514, 21.395], [9.34, 3.986, 21.596], [3.949, 3.984, 17.505], [6.111, 9.524, 14.423], [3.332, 2.781, 16.149], [0.761, 9.273, 17.175], [7.59, 5.101, 21.877], [7.585, 3.663, 23.408], [0.64, 5.398, 19.797], [0.59, 5.103, 21.883], [0.724, 3.962, 18.305], [5.439, 3.031, 18.512], [7.592, 7.676, 19.016], [2.977, 1.183, 14.944], [2.178, 1.186, 19.347], [9.898, 0.255, 17.432], [9.1, 2.964, 14.474], [2.336, 1.266, 21.398], [2.338, 9.239, 21.596], [9.348, 0.964, 19.244], [0.6, -0.07, 19.827], [4.134, 1.714, 13.49], [0.587, 10.353, 21.883], [5.841, 1.263, 21.397], [5.813, 6.825, 19.232], [2.335, 6.517, 21.399], [8.319, 0.405, 15.413], [4.089, 5.102, 21.879], [4.07, 8.005, 19.409], [4.091, 6.468, 23.353], [7.644, 0.035, 19.851], [9.338, 9.238, 21.591], [4.09, 3.661, 23.406], [7.548, 4.253, 16.049], [5.84, 9.235, 21.591], [6.094, 1.276, 19.265], [2.331, 10.365, 17.873], [9.447, 5.114, 17.773], [0.589, 1.221, 23.358], [5.319, 7.814, 17.171], [9.24, 6.607, 19.245], [2.339, 2.515, 22.983], [0.055, 2.945, 16.66], [7.588, 8.912, 23.408], [0.586, 8.913, 23.408], [0.23, 7.81, 18.652], [0.979, 5.264, 15.353], [2.456, 6.74, 19.246], [2.338, 7.766, 22.984], [4.09, 8.91, 23.407], [0.589, 3.663, 23.41], [0.316, 2.406, 19.423], [7.589, 1.22, 23.357], [6.048, 2.228, 15.934], [4.088, 1.219, 23.352], [2.339, 3.988, 21.594], [9.338, 1.266, 21.401], [5.84, 7.764, 22.98], [9.338, 7.764, 22.981], [5.02, 0.116, 12.881], [8.581, 8.557, 13.904], [4.746, 8.184, 12.572], [2.767, 7.38, 14.234], [5.783, 5.471, 17.557], [4.326, 0.016, 15.996], [6.124, 0.008, 17.709], [2.152, 6.549, 15.788], [3.957, 5.698, 15.97], [3.165, 9.917, 13.549], [1.163, 0.025, 15.561], [7.479, 5.24, 19.722], [7.057, 3.143, 14.293], [2.448, 7.866, 17.236], [8.175, 0.009, 13.354], [6.538, 7.881, 13.49], [4.01, 5.442, 19.638], [4.16, 0.405, 19.62], [6.171, 6.574, 14.899], [4.195, 9.472, 17.796], [7.283, 4.044, 18.024], [6.298, 0.454, 15.8]]}, "run_times": ["melt and quench of 2 cells with the learned potential PET-MAD, 64 runs (166 atoms): 2,977 to 4,756 s each on 4 vCPUs (AMD EPYC, Intel Xeon).", "r²SCAN relaxation, 128 runs (166 atoms): 106 to 1,069 s each on 16 vCPUs (AMD EPYC, Intel Xeon).", "HSE06 single point, 4 runs (166 atoms): 467 to 502 s each on 16 vCPUs (AMD EPYC)."]}